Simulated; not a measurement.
{"formula": "Cs2KAu3As2", "space_group": "R-3m", "property": "band gap", "method": {"name": "HSE06, without phonons or spin–orbit coupling, but for the values that name the coupling", "program": "dft", "known_error": "In our tests on 150 semiconductors to which it gave 1 to 4 eV, HSE06 missed the measured gap by 0.3 eV on average, and was up to about 1 eV too narrow in ionic ones."}, "notes": ["The change that spin–orbit coupling makes to the gap is from HSE06 made self-consistent with it.", "In our tests on 16 gaps under 4 eV, HSE06 with the coupling was 0.2 eV narrower than measured on average, and it can be 1 eV narrower in an ionic crystal.", "Coordinates of k are in the reciprocal axes of the conventional cell."], "structure": {"cell": {"a": 6.469, "c": 20.896}, "sites": [["Cs", "6c", 0, 0, 0.4129], ["K", "3a", 0, 0, 0], ["Au", "9d", 0.5, 0, 0.5], ["As", "6c", 0, 0, 0.2457]], "relaxed_in": "r²SCAN+rVV10", "starting_structure": "a calculated one, made by putting other elements into a structure from the Materials Project or the Crystallography Open Database and relaxing it with the learned potential PET-OMat"}, "values": {"band_gap_eV": 1.77, "gap_type": "indirect", "valence_top_at": "zone-boundary point k = (0, 0.5, 1)", "conduction_bottom_at": "zone-boundary point k = (0, 0, 1.5)", "least_direct_gap_eV": 2.0, "least_direct_gap_at": "zone-boundary point k = (0, 0.5, 1)", "band_gap_with_spin_orbit_eV": 1.69, "least_direct_gap_with_spin_orbit_eV": 1.97}, "ground_state": {"method": "r²SCAN+rVV10", "program": "dft", "energy_above_hull_meV_per_atom": 61, "band_gap_eV": 1.46, "band_gap_with_spin_orbit_eV": 1.38, "magnetic_order": "none"}, "run_times": {"this_property": ["HSE06 single point with band energies, 2 runs (8 atoms): 14 s (16 k-points, bands at 2 k-points) and 50 s (108 k-points, bands at 4 k-points) on 16 vCPUs (Intel Xeon).", "HSE06+SOC single point with band energies (8 atoms, 16 k-points, bands at 2 k-points): 2.0 min on 16 vCPUs (Intel Xeon).", "Together these used 49 vCPU-minutes."]}}